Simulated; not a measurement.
{"formula": "V4AuGeC2", "space_group": "P-6m2", "property": "electric field gradients and quadrupole couplings", "method": {"name": "r²SCAN", "program": "dft", "known_error": "These runs use's own PAW data, which differ from the ground state's."}, "notes": ["The gradients are for atoms at rest. Vzz is the tensor's principal value of largest size. A coupling is the size of eQVzz/h, for the isotope's tabulated quadrupole moment Q (Stone, IAEA, INDC(NDS)-0833, 2021). A site's number counts its element's sites in the structure's order.", "Spin–orbit coupling is left out, which can move the gradients at and beside Au. In our tests it moved some heavy elements' by next to nothing, and Bi's in Bi₂Se₃ by over half."], "caution": "Some of these results are doubtful; see the notes after them.", "structure": {"cell": {"a": 2.97, "c": 12.646}, "sites": [["V", "2g", 0, 0, 0.3437], ["V", "2h", "1/3", "2/3", 0.1762], ["Au", "1a", 0, 0, 0], ["Ge", "1d", "1/3", "2/3", 0.5], ["C", "2i", "2/3", "1/3", 0.2576]], "relaxed_in": "r²SCAN", "starting_structure": "a calculated one from the Open Quantum Materials Database"}, "values": {"sites": {"V1": {"Vzz_1e21_V_per_m2": 0.31, "asymmetry": 0.0, "isotope": "51V", "quadrupole_coupling_size_MHz": 0.39, "highest_NQR_line_MHz": 0.084}, "V2": {"Vzz_1e21_V_per_m2": 2.2, "asymmetry": 0.0, "isotope": "51V", "quadrupole_coupling_size_MHz": 2.77, "highest_NQR_line_MHz": 0.594}, "Au": {"Vzz_1e21_V_per_m2": -21.5, "asymmetry": 0.0, "Vzz_axis": "along c", "isotope": "197Au", "quadrupole_coupling_size_MHz": 285, "highest_NQR_line_MHz": 142}, "Ge": {"Vzz_1e21_V_per_m2": -18.9, "asymmetry": 0.0, "isotope": "73Ge", "quadrupole_coupling_size_MHz": 89.4, "highest_NQR_line_MHz": 14.9}, "C": {"Vzz_1e21_V_per_m2": 0.05, "asymmetry": 0.0}}}, "ground_state": {"method": "r²SCAN", "program": "dft", "energy_above_hull_meV_per_atom": 31, "magnetic_order": "none"}, "notes_on_the_results": {"notes": ["By Löwdin's projections in the DFT code, Au's d orbitals hold 9.61 electrons, and dxy + dx²−y² − (dxz + dyz)/2 − dz² is +0.07, with z along the axis of Vzz. These counts move charge from anions to cations, so they compare only between sites with like neighbours, and to about 0.03 electron. A positive imbalance makes Vzz more positive, but uneven p orbitals, which aren't counted, often outweigh it.", "The gradient at Au is less sure than the known error says. Those of linear gold(I) were 11 to 38% too small, and those of square-planar gold(III) up to 1.9 mm/s off, most of all where the measured one is near zero.", "At V1, V2, Ge and C, a coarser mesh of k-points may change the gradient by up to a quarter, or by 0.04 × 10²¹ V/m² where it is small."]}, "run_times": {"this_property": ["r²SCAN single point with electric field gradients (8 atoms, 5,103 k-points): 1.9 min on 4 vCPUs (Intel Xeon).", "r²SCAN single point with electric field gradients on a coarser k-mesh as a check (8 atoms, 2,205 k-points): 56 s on 4 vCPUs (Intel Xeon).", "r²SCAN single point (8 atoms, 1,156 k-points): 25 s on 4 vCPUs (AMD EPYC).", "Together these used 13 vCPU-minutes."]}}